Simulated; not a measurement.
{"formula": "ZnInAsTe", "space_group": "R3m", "property": "surface energy and band edges", "of": {"face": "(0 1 -1 8)", "terminations": ["InAs, with ZnTe at 0.17 Å beneath it as cut", "ZnTe, with InAs at 0.17 Å beneath it as cut"]}, "method": {"name": "r²SCAN+rVV10 on a slab, with HSE06 for the band edges that are marked so", "program": "dft", "known_error": "In our tests on ten faces, ionisation energies were on average 0.4 eV off in HSE06 and 0.8 in r²SCAN, and up to 1.1 and 1.7 too low (MgO), and seven faces' affinities 0.3 and 0.4 eV off on average, and up to 0.9 and 1.2; the surface energy is untested."}, "notes": ["The cut breaks 1.9 In–As (2.62 Å), 1.9 In–Te (2.85 Å), 1.9 Zn–As (2.42 Å) and 1.9 Zn–Te (2.65 Å) bonds per nm², for the two new faces together.", "The slab's two sides differ, so its energy and stress are their means, and any pair of numbers is in the order of the terminations.", "The slab is bare and stoichiometric. A learned potential (PET-OMat) chose its cut and starting positions, from which r²SCAN+rVV10 relaxed it, with its middle held. A reconstruction may have been missed.", "The remaining notes are on the crystal's structure and ground state.", "Without spin–orbit coupling, a narrow gap in r²SCAN+rVV10 of a compound of Sb, Te, Hg or Tl can be too wide as well as too narrow.", "With spin–orbit coupling a gap in r²SCAN+rVV10 is usually too narrow, so it needn't be nearer the real one than the gap without."], "structure": {"cell": {"a": 4.303, "c": 21.095}, "sites": [["Zn", "3a", 0, 0, 0], ["In", "3a", 0, 0, 0.4875], ["As", "3a", 0, 0, 0.1149], ["Te", "3a", 0, 0, 0.6227]], "relaxed_in": "r²SCAN+rVV10", "starting_structure": "a calculated one, made by putting other elements into a structure from the Materials Project or the Crystallography Open Database and relaxing it with the learned potential PET-OMat", "slab": {"atoms": 40, "thickness_A": 21.5, "surface_cell": {"a": 4.3, "b": 12.17, "gamma": 90.0}}}, "values": {"mean_surface_energy_J_per_m2": 0.57, "ionisation_energy_eV": [5.09, 5.38], "electron_affinity_eV": [4.43, 4.72], "ionisation_energy_hse06_eV": [5.27, 5.59], "electron_affinity_hse06_eV": [4.25, 4.57], "mean_tensile_surface_stress_averaged_over_directions_N_per_m": 0.4, "outer_atoms_move_out_from_slab_middle_A": [{"In": -0.6, "As": 0.22}, {"Te": 0.15, "Zn": -0.63}]}, "ground_state": {"method": "r²SCAN+rVV10", "program": "dft", "energy_above_hull_meV_per_atom": 10, "magnetic_order": "none"}, "notes_on_the_results": {"notes": ["The values leave out spin–orbit coupling, which takes the crystal's gap from 0.66 to 0.47 eV, and can move both band edges.", "Another cut of this face gives 0.65 J/m², as the mean of its two sides."]}, "run_times": {"this_property": ["The learned potential PET-OMat, first guess at the structure, which DFT may not use (4 atoms): 8 s on 4 vCPUs (AMD EPYC).", "The learned potential PET-OMat, screening and relaxations of candidate slabs, 3 runs (at most 128 atoms): from 39 s (1 face) to 2.6 min (12 faces) on 16 vCPUs (Intel Xeon), summing to 4.0 min.", "r²SCAN+rVV10 relaxation in a fixed cell, 2 runs (cell with vacuum): 4 s (28 atoms, 9 k-points, 4 steps) and 7 s (56 atoms, 6 k-points, 6 steps) on one H100 GPU.", "r²SCAN+rVV10 relaxation in a fixed cell, 7 runs (cell with vacuum): from 36 s (16 atoms, 18 k-points, 5 steps) to 3.5 min (80 atoms, 6 k-points, 7 steps) on 16 vCPUs, summing to 10 min.", "r²SCAN+rVV10 single point, 10 runs: from 19 s (4 atoms, 256 k-points) to 3.9 min (8 atoms, 1,209 k-points) on 4 vCPUs, summing to 12 min.", "r²SCAN+rVV10 single point, 14 runs: from 19 s (28 atoms, 8 k-points, cell with vacuum) to 6.0 min (80 atoms, 39 k-points, cell with vacuum) on 16 vCPUs, summing to 26 min.", "r²SCAN+rVV10 single point, 3 runs (cell with vacuum): from 5 s (40 atoms, 21 k-points) to 8 s (80 atoms, 14 k-points) on one H100 GPU, summing to 19 s.", "r²SCAN+rVV10 single point with band energies, 2 runs (cell with vacuum): 84 s (40 atoms, 16 k-points, bands at 20 k-points) and 7.4 min (80 atoms, 14 k-points, bands at 15 k-points) on 16 vCPUs (AMD EPYC).", "r²SCAN+rVV10 single point with band energies (4 atoms, 196 k-points, bands at 1 k-point): 8 s on 4 vCPUs (Intel Xeon 6975P-C).", "r²SCAN+rVV10 single point with band energies (40 atoms, 21 k-points, bands at 21 k-points, cell with vacuum): 6 s on one H100 GPU.", "HSE06 single point with band energies (4 atoms, 196 k-points, bands at 2 k-points): 27 s on 16 vCPUs (Intel Xeon).", "HSE06 single point, 3 runs (cell with vacuum): from 8.9 min (16 atoms, 15 k-points) to 20 min (28 atoms, 8 k-points) on 16 vCPUs (AMD EPYC), summing to 39 min.", "HSE06 single point (56 atoms, 4 k-points, cell with vacuum): 49 min on 32 vCPUs (AMD EPYC).", "Together these used 51 vCPU-hours and 36 s of an H100.", "These runs were for 5 cuts of its faces together."]}}